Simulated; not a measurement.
{"formula": "Ra2NbVO6", "space_group": "I4/mmm", "property": "Bader charges", "method": {"name": "r²SCAN+U (U = 1 eV on V), with Bader's analysis of the density", "program": "our DFT code", "known_error": "In our tests on over 100 crystals, our DFT code's and VASP's mean charges of an element differed by 0.01 e in the median, and by about 0.3 e at most, in perchlorates, where our DFT code's match a calculation with all the electrons."}, "notes": ["A Bader charge is not an oxidation state: in a salt it's usually smaller, and in an alloy it also counts how the atoms share the space.", "Our own script averages the atoms' charges, and gives any maximum of the density on a bond between two like atoms of a non-metal or metalloid to those atoms.", "The values leave out spin–orbit coupling.", "The remaining notes are on the crystal's structure and ground state.", "Nearly all the compounds of Ra from which the hull is built are copies of like elements' compounds, so a missing competing phase is likelier than usual.", "In our tests on oxides, the gap in r²SCAN with a U missed measured ones by 0.5 eV on average, and was about as often too wide as too narrow.", "r²SCAN+U can choose the wrong magnetic order, or give one to a crystal that really has none.", "With a U, an order of the d orbitals can distort a crystal far more than it really does."], "caution": "The crystal's structure or ground state is in some doubt; see the notes after the results.", "values": {"mean_charges_e": {"Ra": 1.62, "Nb": 2.77, "V": 1.97, "O": -1.33}, "mean_basin_volumes_Å3": {"Ra": 23.1, "Nb": 9.0, "V": 8.3, "O": 12.5}}, "structure": {"cell": {"a": 5.756, "c": 8.354}, "sites": [["Ra", "4d", 0, 0.5, 0.25], ["Nb", "2a", 0, 0, 0], ["V", "2b", 0, 0, 0.5], ["O", "4e", 0, 0, 0.24], ["O", "8h", 0.2491, 0.2491, 0]], "relaxed_in": "r²SCAN+U (U = 1 eV on V)", "starting_structure": "a guess, made by putting other elements into another crystal's structure, with its cell estimated from like compounds, by learned potentials and a fit to DFT's volumes"}, "ground_state": {"method": "r²SCAN+U", "program": "our DFT code", "energy_above_hull_meV_per_atom": 18, "magnetic_order": "antiferromagnetic"}, "notes_on_the_results": {"notes": ["The remaining notes are on the crystal's structure and ground state.", "The crystal's relaxation began in space group Fm-3m with 10 atoms in the primitive cell, and didn't keep that symmetry.", "The lowest calculated mixture of competing phases rests on the fitted energy of V, with which that metal's compounds are usually off by 0.1 eV for each of its atoms, and seldom by over 0.3. Alloys and other metal-rich compounds of V are left out in r²SCAN+U, and one of them might lower the mixture.", "Against the structure on which the magnetic orders were first compared, the lowest one's relaxation strains the crystal by up to 1.8% and shifts atoms by up to 0.05 Å."]}, "run_times": {"this_property": ["Our DFT code, r²SCAN+U single point with Bader charges (20 atoms, 216 k-points, spin-polarised): 33 s on 16 vCPUs (Intel Xeon)."]}}